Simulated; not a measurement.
{"formula": "Fe2Rh3Zn", "space_group": "P4/mmm", "property": "magnetic ground state among collinear orders", "method": {"name": "r²SCAN", "program": "dft", "known_error": "On metals of V to Ni other than oxides and halides in our tests, it told rightly whether a magnet has a net moment or is an antiferromagnet in 82 of 96, made strong magnets' net moments 14% too large on average, and gave moments to 13 of 22 that have no magnetic order. Its competing phases and elements may have used any of our builds. Put on one zero, their energies agreed within 0.13 meV per atom in nine of ten, but about one magnetic run in fifty ended in another state."}, "notes": ["The moments are spins alone, and a site's is that within a sphere whose radius is about 0.4 of its atom's shortest bond.", "A label such as Rh1 counts that element's sites, in the structure's order.", "Moments that are too large can reverse the polarisation's sign, as they do in iron.", "In our tests r²SCAN made most magnetic metals' net moments too large, a few by over half. A weak moment can be several times too large, and even a large one may not be real."], "caution": "Some of these results are doubtful; see the notes after them.", "values": {"magnetic_order": "ferromagnetic", "kind_of_order_is_decided_in_this_method": true, "net_moment_μB_per_formula_unit": 9.23, "magnetisation_T": 1.34, "site_moments_μB": {"Fe": 3.46, "Rh1": 1.09, "Rh2": 0.75}, "spin_polarisation_at_fermi_level_percent": -28, "list_of_orders": [{"order": "parallel spins", "energy_meV_per_magnetic_atom": 0}, {"order": "spins opposed in none of the Fe–Fe pairs at 3.00 Å, none at 3.04 Å and all at 5.87 Å", "energy_meV_per_magnetic_atom": 55}, {"order": "spins opposed in none of the Fe–Fe pairs at 3.00 Å, all at 3.04 Å and none at 5.87 Å", "energy_meV_per_magnetic_atom": 117}, {"order": "spins opposed in none of the Fe–Fe pairs at 3.00 Å, all at 3.04 Å and all at 5.87 Å", "energy_meV_per_magnetic_atom": 153}, {"order": "spins opposed in all of the Fe–Fe pairs at 3.00 Å, all at 3.04 Å and all at 5.87 Å", "energy_meV_per_magnetic_atom": 217}]}, "structure": {"cell": {"a": 3.001, "c": 8.918}, "sites": [["Fe", "2g", 0, 0, 0.1707], ["Rh", "1c", 0.5, 0.5, 0], ["Rh", "2h", 0.5, 0.5, 0.3288], ["Zn", "1b", 0, 0, 0.5]], "relaxed_in": "r²SCAN", "starting_structure": "a calculated one from the Alexandria database"}, "ground_state": {"method": "r²SCAN", "program": "dft", "energy_above_hull_meV_per_atom": 0}, "notes_on_the_results": {"notes": ["By their coarse meshes of k-points, the list's energies can be several meV off.", "The polarisation is averaged over about 0.1 eV, and is negative since it favours the minority spin.", "This is the lowest state found from 15 collinear starts. The list's distances and energies, per Fe, are from rougher runs with fewer k-points, on the structure relaxed from parallel spins. With the two compared states relaxed and with the full k-points, the best other state lies 65 meV per Fe higher. The list leaves out further states, from +157 up.", "The ground state leaves out spin–orbit coupling, which is strong on Rh, and can change or remove the moments, and with them the order and any gap."]}}